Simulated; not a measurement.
{"formula": "Rb2InPuCl6", "space_group": "P2_1/c", "property": "magnetic ground state among collinear orders", "method": {"name": "r²SCAN+rVV10", "program": "dft", "known_error": "On compounds of Ce, Yb and the actinides in our tests, it told rightly whether a magnet has a net moment or is an antiferromagnet in 29 of 41, and gave moments to 30 of 43 that have no magnetic order."}, "notes": ["The moments are spins alone, and a site's is that within a sphere whose radius is about 0.4 of its atom's shortest bond.", "The values with spin–orbit coupling rest on a further run, with no atom moved and the spins started along c. All the others leave it out. A small change in an actinide's spin doesn't show that the coupling matters little.", "A partly filled 5f shell has several states in r²SCAN, and a calculation can end in one that is up to 0.1 eV per atom above the lowest, with another gap and another ranking of the magnetic orders.", "The moments on plutonium are the spins alone, without the orbital moment, which opposes the spin and is usually as large or larger. The real moments on plutonium, and their order, may be quite different, or they may vanish. With five 5f electrons plutonium's real moment is about 1 μB at most, and with six it is zero, so a larger spin here doesn't mean a larger real moment.", "r²SCAN puts the filled 5f levels of plutonium too high and the empty ones too low, so the real gap may be much wider than r²SCAN's, as it was by 1.5 to 2 eV in our tests of three dioxides.", "With spin–orbit coupling a gap in r²SCAN+rVV10 is usually too narrow, so it needn't be nearer the real one than the gap without."], "caution": "Some of these results are doubtful; see the notes after them.", "structure": {"cell": {"a": 7.413, "b": 8.256, "c": 12.699, "beta": 122.34}, "sites": [["Rb", "4e", 0.209, 0.0863, 0.7478], ["In", "2a", 0, 0, 0], ["Pu", "2d", 0.5, 0, 0.5], ["Cl", "4e", 0.1491, 0.1704, 0.4504], ["Cl", "4e", 0.2715, 0.7164, 0.4335], ["Cl", "4e", 0.3927, 0.0508, 0.2629]], "relaxed_in": "r²SCAN+rVV10", "starting_structure": "a calculated one from the Alexandria database"}, "values": {"magnetic_order": "ferromagnetic", "kind_of_order_is_decided_in_this_method": false, "net_moment_μB_per_formula_unit": 5.0, "magnetisation_T": 0.18, "site_moments_μB": {"Pu": 4.7}, "with_spin_orbit": {"sizes_of_spin_moments_μB": {"Pu": 4.53}, "net_spin_moment_μB_per_formula_unit": 4.85}, "without_it_on_the_same_k_points": {"sizes_of_spin_moments_μB": {"Pu": 4.7}, "net_spin_moment_μB_per_formula_unit": 5.0}, "list_of_orders": [{"order": "parallel spins", "energy_meV_per_magnetic_atom": 0}, {"order": "spins opposed in none of the Pu–Pu pairs at 7.40 Å and half at 7.58 Å", "energy_meV_per_magnetic_atom": 0.2}, {"order": "spins opposed in all of the Pu–Pu pairs at 7.40 Å and all at 7.58 Å", "energy_meV_per_magnetic_atom": 0.4}, {"order": "spins opposed in all of the Pu–Pu pairs at 7.40 Å and half at 7.58 Å", "energy_meV_per_magnetic_atom": 0.4}]}, "ground_state": {"method": "r²SCAN+rVV10", "program": "dft", "energy_above_hull_meV_per_atom": 56}, "notes_on_the_results": {"notes": ["By their coarse meshes of k-points, the list's energies can be several meV off.", "The magnetic order is undecided, since the lowest states are too close to rank with confidence. One of them has opposed spins and no net moment, and the values are for another. The spins lie 7.4 Å or more apart and hardly couple, so they would be paramagnetic at all but the lowest temperatures.", "This is the lowest state found from six collinear starts. The list's distances and energies, per Pu, are from rougher runs with fewer k-points, on the structure relaxed from parallel spins. With the two compared states relaxed and with the full k-points, the best other state lies within 0.1 meV per Pu of it. The list leaves out further states, from +0.4 up."]}}